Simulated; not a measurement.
{"material": "amorphous Si₃₃S₆₇", "nominal_atomic_percent": {"S": 67.0, "Si": 33.0}, "how_its_cells_were_made": "A learned potential (a NEP) cooled 6 melts of about 100 atoms (starting temperature 1200 K) at 0.7 K/ps, under 0.3 GPa, and another, PET-MAD, annealed them. VASP, in r²SCAN+rVV10 without spin, then relaxed each glass's atoms and volume at 0 K. The melts were cooled under a load, which was chosen to bring six trial glasses near their measured densities. So fast a quench leaves more disorder than a real glass has, and the composition may really crystallise or unmix.", "cell": "Number 4 of 6. One cell's values scatter about the glass's.", "atoms_in_the_cell": {"S": 67, "Si": 33}, "structure": {"method": "A learned potential's quench, last relaxed in r²SCAN+rVV10 by our DFT code.", "cubic_cell_side_angstrom": 14.016, "positions_angstrom": {"S": [[2.42, 7.0, 13.94], [8.07, 12.73, 6.32], [9.41, 11.72, 9.57], [2.51, 2.06, 8.41], [6.48, 6.68, 8.52], [0.98, 4.85, 7.05], [7.03, 2.13, 0.61], [12.68, 1.81, 0.36], [13.63, 7.85, 6.56], [0.21, 10.18, 12.49], [5.99, 12.5, 8.82], [0.52, 0.01, 10.64], [6.92, 3.72, 6.6], [13.5, 10.7, 8.68], [10.52, 10.03, 6.73], [13.2, 13.42, 2.69], [12.96, 2.05, 7.64], [2.28, 10.08, 7.17], [0.4, 3.51, 10.38], [4.65, 9.38, 3.88], [3.2, 12.02, 11.06], [4.5, 1.17, 2.57], [9.88, 0.04, 1.2], [8.39, 10.09, 13.35], [0.57, 10.39, 1.72], [1.41, 3.47, 0.42], [3.24, 12.25, 2.64], [3.43, 10.14, 14.0], [10.65, 11.3, 3.77], [11.34, 10.46, 0.54], [12.16, 5.82, 9.13], [7.8, 7.17, 11.59], [11.34, 4.76, 5.84], [3.14, 1.51, 11.87], [9.0, 13.32, 10.89], [9.37, 4.33, 9.02], [5.84, 7.93, 0.31], [5.6, 6.75, 5.44], [6.35, 9.65, 7.05], [12.03, 4.8, 12.94], [1.52, 13.21, 13.94], [1.22, 13.44, 7.04], [2.19, 5.32, 2.96], [6.44, 4.01, 10.3], [8.75, 0.72, 9.33], [6.52, 12.21, 2.71], [1.06, 7.5, 9.48], [8.07, 1.72, 3.66], [9.76, 3.71, 1.11], [12.78, 4.69, 2.44], [5.54, 4.13, 3.46], [5.77, 10.16, 11.44], [1.04, 2.3, 3.87], [11.57, 13.3, 6.78], [5.28, 13.17, 13.61], [4.65, 4.68, 0.2], [4.57, 12.46, 5.69], [11.45, 1.89, 3.77], [11.13, 7.83, 4.04], [9.86, 7.15, 0.71], [8.57, 5.58, 3.82], [13.32, 7.48, 0.71], [4.31, 6.71, 11.25], [9.35, 7.05, 6.99], [13.66, 10.99, 5.15], [7.99, 9.22, 3.91], [11.25, 8.14, 11.98]], "Si": [[6.21, 11.78, 6.83], [13.91, 6.39, 8.04], [6.23, 6.14, 10.55], [4.92, 13.24, 1.73], [11.73, 0.76, 1.98], [11.86, 3.71, 0.77], [4.84, 11.49, 3.81], [7.33, 4.73, 8.46], [0.62, 11.42, 7.01], [6.29, 8.77, 5.11], [13.4, 0.35, 6.4], [4.47, 11.37, 12.66], [1.67, 1.79, 10.37], [13.37, 1.01, 4.14], [11.66, 11.49, 5.64], [9.97, 9.52, 4.72], [10.6, 5.47, 7.72], [10.08, 6.33, 5.12], [8.84, 1.85, 1.66], [1.5, 11.06, 13.95], [0.74, 3.85, 2.42], [10.14, 8.96, 13.64], [0.64, 9.0, 8.05], [13.26, 9.55, 0.28], [6.83, 5.08, 4.92], [4.43, 6.62, 13.38], [2.13, 13.63, 11.95], [2.67, 5.12, 0.89], [8.05, 12.94, 8.44], [6.86, 8.76, 12.66], [6.3, 2.3, 2.63], [0.69, 3.15, 8.28], [11.65, 6.78, 13.59]]}}, "density": {"method": "The volume that VASP's r²SCAN+rVV10 gave after the learned potential's quench.", "known_error": "It was about 4% under the measured density in 32 chalcogenide glasses and films.", "g_per_cm3": 1.85}, "thermal_conductivity": {"method": "Calculated by the harmonic theory of Allen and Feldman, in r²SCAN+rVV10 without spin, by our plane-wave PAW DFT code. That relaxed the cell's atoms again at its volume, to 0.003 eV/Å, and found its force constants by perturbation theory, at 300 eV and Γ. They were interpolated to 4×4×4 wavevectors, with the long-ranged forces of the Born charges. A mode's diffusivity sums its couplings to the others by the heat flux, and we gave that sum's delta function a Gaussian's standard deviation of 0.83 meV, which is four spacings of the lower half of the modes. The modes have Bose–Einstein statistics, and the structure is frozen at every temperature. Anharmonicity, the long free paths of sound waves, any electrons' heat and a film's interfaces are left out.", "known_error": "It usually reads low, and it failed its check on changes. For about 35 chalcogenide glasses and films at room temperature, it gave a median of about 0.75 of the measured value, and 0.6 to 1.15 for eight in ten. Most bulk selenides read about 0.7, as did Ge₂Sb₂Te₅, the best-measured film, while one laboratory's films and two Te-rich glasses mostly read high. It followed the changes among bulk Ge–Ga–Se glasses, but among like tellurides it did worse than assuming none. Other temperatures are unchecked, and many such glasses soften or crystallise below 600 K.", "at_300_k_w_per_m_k": 0.269, "along_x_y_and_z_at_300_k_w_per_m_k": [0.279, 0.327, 0.202], "by_temperature_w_per_m_k": {"100 K": 0.185, "150 K": 0.221, "200 K": 0.243, "250 K": 0.259, "300 K": 0.269, "400 K": 0.282, "500 K": 0.289, "600 K": 0.293}}, "dielectric_response": {"method": "Perturbation theory in r²SCAN+rVV10 by our DFT code, on one shifted k-point, with the ions' part from the harmonic modes at Γ. One soft mode can dominate that part in a cell.", "known_error": "These weren't checked against measurements, and defect levels in a quenched cell's gap can inflate them. In 99 chalcogenide cells the electronic constant was a median 6% above that of a method in VASP, and the static one 9%.", "electronic_dielectric_constant": 3.65, "static_dielectric_constant": 4.82, "mean_born_charges_e": {"S": -1.17, "Si": 2.37}}, "run_times": ["r²SCAN+rVV10 relaxation, perturbation theory with a field and Allen–Feldman sums in our DFT code (100 atoms): 447 s on 16 vCPUs (AMD EPYC)."]}